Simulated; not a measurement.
{"material": "a (111) superlattice of perovskite SrTiO₃ and CaHfO₃, with 2 and 2 planes of cations in turn, stress-free", "wanted": "its permittivity, soft modes and gap, as a capacitor's dielectric", "series": ["a (111) superlattice of perovskite SrTiO₃ and another oxide, with 2 and 2 planes of cations in turn, stress-free: that oxide changes", "a (111) superlattice of perovskite SrTiO₃ and CaHfO₃, stress-free: the number of planes of each changes"], "method": "Plane-wave PAW DFT in VASP 6.6.1 (a patched build, r10), at 0 K and without spin, in a neutral periodic cell, Sr₄Ca₄Ti₄Hf₄O₂₄. It has a cutoff of 600 eV, mostly the GW potentials, a correction for Pulay stress, and 8 k-points, moved a quarter of a step off Γ. The learned potential PET-MAD searched for distortions from 34 shaken starts, and PBEsol relaxed its lowest 2 minima and went on from the lowest. Each functional relaxed the atoms and the lattice itself, and went on downhill wherever a vibration at Γ was unstable, alone or with a strain, whose stiffness was taken from the learned potential. So only distortions with this cell's period were tried. Force constants are by central differences: along all 117 directions in PBEsol, and along the soft and polar ones (19 in r²SCAN+rVV10 and 20 in the LDA) in the others, with PBEsol's between the rest. Optical permittivities and Born charges are by perturbation theory, which VASP doesn't have for meta-GGAs. So each permittivity that is labelled r²SCAN+rVV10 has that functional's structure and forces, but PBEsol's optical part and Born charges on that structure. For fields of 1 MV/cm, the atoms are relaxed at fixed strain under the field's forces on their zero-field Born charges, with the symmetry that the field leaves. Gaps are on a finer mesh through Γ. A hybrid's is for the r²SCAN+rVV10 structure, as PBEsol's gap there plus the hybrid's change from it on a coarse mesh. The dielectric-dependent hybrid is PBE0 with its share of exact exchange set to 1 over PBEsol's mean optical permittivity there.", "definitions": "Permittivities are relative and at fixed strain, for one domain with classical ions at 0 K, and have no part from moving walls, hopping defects or carriers. a, b and c are the conventional axes of the ideal perovskite structure, as this cell deforms them. Where it shears them, values along a, b and c are along the three perpendicular directions that lie nearest to them. A mean is a third of the trace. A numerical range is for every force constant being 0.1 eV/Å² stiffer or softer, and a permittivity is given as over a value where a direction that carries a dipole is too flat to resolve. The permittivity between two fields is the change in electric displacement over the change in field, each applied to the relaxed cell. An axis's soft mode is the lowest transverse vibration that gives at least a tenth of the ions' permittivity along it, or else the one that gives most. Where several give about a tenth, a slight change in the forces can change which that is. A negative frequency is an imaginary one. A polar distortion is one that allows a polarisation which the ions on their ideal sites wouldn't, and may be only a dopant's off-centring. Shifts are from the nearest ideal sites, less the anions' mean shift. Their polarisation has no part from the electrons, and includes that of the atoms that move around a dopant or vacancy, which isn't ferroelectricity. Space groups hold within 0.012 Å, and coordinations are Hoppe's effective ones. A cell's framework is the bonds of the cations on Ti's sites, up to 1.3 times each one's mean length. The cell counts as its phase while it keeps most of the ideal framework's bonds, gains few others, and keeps roughly its shape, so it may be tilted, distorted, or rebuilt around a dopant.", "known_errors": ["Against measurements, where the first method is judged by marks that were set beforehand. In these checks alone, a cell with any polar distortion counts as having a 1/ε of 0, since none of the measured crystals is ferroelectric.", "1/ε of titanates and KTaO₃ at room temperature, in r²SCAN+rVV10, PBEsol and the LDA: 5 values are off by a mean 46%, 61% and 32%, or with signs −43%, −61% and −12% (mark 20%). That misses. Scored again afterwards, with each polar cell's own permittivity: 5 values are off by a mean 36%, 42% and 32%, or with signs −33%, −41% and −12%.", "1/ε of rutile, titanates and BaZrO₃ under 50 K, in r²SCAN+rVV10, PBEsol and the LDA: 6 values are off by a mean 32%, 49% and 31%, or with signs −27%, −49% and −2.7% (mark 20%). That misses.", "1/ε between undoped oxides or their axes, in r²SCAN+rVV10, PBEsol and the LDA: 20 changes are off by 23%, 24% and 26% of their mean size (mark 50%); the sign is right in 20, 20 and 20 of 20 (mark 80%). That passes. Scored again afterwards, with each polar cell's own permittivity: 20 changes are off by 24%, 26% and 26% of their mean size; the sign is right in 20, 19 and 20 of 20.", "Whether a crystal, alloy or strained film is ferroelectric when cold, in r²SCAN+rVV10, PBEsol and the LDA: it's right in 17, 15 and 17 of 19 (mark 80%). That passes.", "SrTiO₃'s permittivity between ±1 MV/cm at room temperature, from a fit that is probably extrapolated, and which of two directions in rutile a field lowers more, in r²SCAN+rVV10, PBEsol and the LDA: 1 value is off by 39%, 54% and 17%, or with signs 39%, 54% and 17% (mark 30%); the sign is right in 1, 1 and 1 of 1 (mark 100%). That misses.", "Undoped oxides' soft modes at room temperature, in r²SCAN+rVV10, PBEsol and the LDA: 11 values are off by a mean 17%, 27% and 15%, or with signs −14%, −27% and −9% (mark 15%). That misses.", "Undoped oxides' lattice constants at room temperature, in r²SCAN+rVV10, PBEsol and the LDA: 12 values are off by a mean 0.2%, 0.3% and 1.2%, or with signs −0.2%, −0.3% and −1.2% (mark 0.5%). That passes.", "Undoped oxides' optical permittivity, which for the first method is PBEsol's on its structure, in r²SCAN+rVV10, PBEsol and the LDA: 7 values are off by a mean 15%, 16% and 15%, or with signs 15%, 16% and 15% (mark 10%). That misses.", "Undoped oxides' gaps, mostly optical ones, in HSE06, the dielectric-dependent hybrid, r²SCAN+rVV10, PBEsol and the LDA: 18 values are off by a mean 8%, 6%, 29%, 42% and 40%, or with signs −2.6%, 3.0%, −29%, −42% and −40% (mark 10%); 11 changes are off by 38%, 20%, 38%, 48% and 43% of their mean size (mark 50%); the sign is right in 10, 11, 10, 9 and 10 of 11 (mark 80%). That passes.", "No superlattice has a check against measurements.", "Undoped SrTiO₃ is slightly ferroelectric here in r²SCAN+rVV10 and PBEsol, but not in the LDA, so a change that undoes this can raise its permittivity. The real crystal isn't polar even when cold, because of its ions' quantum motion, which is left out here.", "A ferroelectric cell's permittivity is that of one frozen domain. So a dopant or strain that makes it more polar can lower it here, and yet raise it at room temperature, by bringing the Curie point nearer. No such permittivity has a check against measurements.", "A finer k-mesh moved a soft mode's force constant by up to 0.1 eV/Å² in rutile, anatase and SrTiO₃, which is about 3% of a permittivity of 100, and 30% of one of 1,000. Equivalent axes can differ by as much. Four cases were repeated whole on finer meshes, which moved their gaps by under 1%.", "In the first 63 repeats in Quantum ESPRESSO, with other potentials, PBEsol's 1/ε differed by a median 3%. Soft crystals differed more: KTaO₃'s permittivity was about 330 here and 2,500 there, and BaO's 109 and 75.", "The learned potential slightly favours polar forms. Of the first 135 cells that were searched again from another seed, two ended lower, by 1 and 4 meV per formula unit. "], "doubts": ["Some of these results are doubtful; see the notes after them."], "static_permittivity_normal_to_the_layers": {"r²SCAN+rVV10": 37.6, "PBEsol": 36.8, "LDA": 34.0}, "static_permittivity_along_a_b_c": {"r²SCAN+rVV10": [38.5, 38.5, 38.5], "PBEsol": [38.6, 38.6, 38.6], "LDA": [34.5, 34.5, 34.5]}, "mean_static_permittivity": {"r²SCAN+rVV10": 38.5, "PBEsol": 38.6, "LDA": 34.5}, "principal_static_permittivities": {"r²SCAN+rVV10": [37.6, 39.0, 39.0], "PBEsol": [36.8, 39.5, 39.5], "LDA": [34.0, 34.7, 34.7]}, "optical_permittivity_along_a_b_c": {"PBEsol on the r²SCAN+rVV10 structure": [5.07, 5.07, 5.07], "PBEsol": [5.04, 5.04, 5.04], "LDA": [5.08, 5.08, 5.08]}, "normal to the layers": {"static_permittivity's_numerical_range": {"r²SCAN+rVV10": [36.6, 38.6], "PBEsol": [35.9, 37.8], "LDA": [33.2, 34.8]}, "permittivity_between_fields_of_±1_MV_per_cm": {"r²SCAN+rVV10": 37.5, "PBEsol": 36.8, "LDA": 33.9}, "polarisation_gained_in_each_field_uC_per_cm2": {"r²SCAN+rVV10": [3.39, 3.08], "PBEsol": [3.31, 3.03], "LDA": [3.02, 2.8]}, "energy_stored_in_each_field_J_per_cm3": {"r²SCAN+rVV10": [1.69, 1.51], "PBEsol": [1.67, 1.48], "LDA": [1.52, 1.38]}}, "soft_mode_along_a_b_c_per_cm": {"r²SCAN+rVV10": [187, 187, 187], "PBEsol": [181, 181, 181], "LDA": [202, 202, 202]}, "its_share_of_the_ions'_permittivity": {"r²SCAN+rVV10": [0.14, 0.14, 0.14], "PBEsol": [0.12, 0.12, 0.12], "LDA": [0.15, 0.15, 0.15]}, "the_cell's_lowest_and_highest_optical_vibration_per_cm": {"PBEsol": [77, 829]}, "gap_eV": {"r²SCAN+rVV10": 3.46, "PBEsol": 3.09, "LDA": 3.11, "HSE06": 4.65, "dielectric-dependent hybrid": 4.9}, "dielectric-dependent_hybrid's_share_of_exact_exchange": 0.197, "space_group": {"r²SCAN+rVV10": "R3, whose arrangement is itself polar", "PBEsol": "R3, whose arrangement is itself polar", "LDA": "R3, whose arrangement is itself polar"}, "a_b_c_A": {"r²SCAN+rVV10": [3.961, 3.961, 3.961], "PBEsol": [3.958, 3.958, 3.958], "LDA": [3.922, 3.922, 3.922]}, "angles_deg": {"r²SCAN+rVV10": [89.5, 89.5, 89.5], "PBEsol": [89.3, 89.3, 89.3], "LDA": [89.4, 89.4, 89.4]}, "volume_per_formula_unit_A3": {"r²SCAN+rVV10": 62.12, "PBEsol": 62.0, "LDA": 60.32}, "mean_polar_shift_of_Ti_along_a_b_c_A": {"r²SCAN+rVV10": [-0.085, -0.085, -0.085], "PBEsol": [-0.094, -0.094, -0.094], "LDA": [-0.091, -0.091, -0.091]}, "polarisation_of_the_ions'_shifts_by_formal_charges_uC_per_cm2": {"r²SCAN+rVV10": 26.7, "PBEsol": 29.8, "LDA": 30.4}, "mean_angle_at_the_anions_that_join_octahedra_deg": {"r²SCAN+rVV10": 157.5, "PBEsol": 156.7, "LDA": 156.2}, "what_explains_them_in_r²SCAN+rVV10": {"by_element": {"Sr": {"mean_bond_A": 2.708, "shortest_bond_A": 2.512, "coordination": 9.9, "largest_shift_A": 0.1, "mean_PBEsol_born_charge_along_a_b_c_e": [2.49, 2.49, 2.49]}, "Ca": {"mean_bond_A": 2.407, "shortest_bond_A": 2.315, "coordination": 5.9, "largest_shift_A": 0.47, "mean_PBEsol_born_charge_along_a_b_c_e": [2.46, 2.46, 2.46]}, "Ti": {"mean_bond_A": 1.953, "shortest_bond_A": 1.874, "coordination": 5.6, "largest_shift_A": 0.15, "mean_PBEsol_born_charge_along_a_b_c_e": [6.06, 6.06, 6.06]}, "Hf": {"mean_bond_A": 2.065, "shortest_bond_A": 2.02, "coordination": 5.9, "largest_shift_A": 0.11, "mean_PBEsol_born_charge_along_a_b_c_e": [6.0, 6.0, 6.0]}, "O": {"largest_shift_A": 0.52, "mean_PBEsol_born_charge_along_a_b_c_e": [-2.83, -2.83, -2.83]}}, "framework's_bonds": {"ideal": 48, "lost": 0, "new": 0}, "valence_edge": {"over_the_mean_potential_at_the_oxygen_cores_eV": 121.79, "elements'_shares": {"O": 0.96}}, "conduction_edge": {"over_the_mean_potential_at_the_oxygen_cores_eV": 125.25, "elements'_shares": {"Ti": 0.81, "Hf": 0.08, "O": 0.08}}}, "changes": {"from": "perovskite SrTiO₃, stress-free", "1000 over the mean static permittivity": {"r²SCAN+rVV10": 24.4, "PBEsol": 22.8, "LDA": 27.5, "methods_agree_on_the_sign": "yes"}, "the gap, in eV": {"r²SCAN+rVV10": 1.08, "PBEsol": 0.97, "LDA": 1.13, "HSE06": 1.16, "dielectric-dependent hybrid": 1.48, "methods_agree_on_the_sign": "yes"}}, "r²SCAN+rVV10_structure": {"cell_A": [[3.943, -3.943, 0.0], [4.014, 4.014, 7.957], [-3.943, -3.943, 7.885]], "fractional_positions": {"Sr": "0.5000 0.0055 0.4982; 0.5000 0.2474 0.7509; 0.0000 0.0055 0.9982; 0.0000 0.2474 0.2509", "Ca": "0.0000 0.4589 0.5137; 0.0000 0.7074 0.7642; 0.5000 0.4589 0.0137; 0.5000 0.7074 0.2642", "Ti": "0.0000 0.1177 0.6274; 0.0000 0.3674 0.8775; 0.5000 0.1177 0.1274; 0.5000 0.3674 0.3775", "Hf": "0.5000 0.6223 0.6259; 0.5000 0.8718 0.8761; 0.0000 0.6223 0.1259; 0.0000 0.8718 0.3761", "O": "0.9502 0.0164 0.4955; 0.2734 0.0164 0.7192; 0.0456 0.2577 0.7474; 0.7763 0.0164 0.7689; 0.4502 0.0164 0.9955; 0.2763 0.0164 0.2689; 0.7734 0.0164 0.2192; 0.5456 0.2577 0.2474; 0.2272 0.2577 0.4747; 0.7273 0.2577 0.5203; 0.4212 0.5013 0.4932; 0.2798 0.5013 0.7922; 0.7990 0.5013 0.7134; 0.5935 0.7585 0.7432; 0.2273 0.2577 0.0203; 0.9212 0.5013 0.9932; 0.2990 0.5013 0.2134; 0.0935 0.7585 0.2432; 0.2091 0.7585 0.5459; 0.7272 0.2577 0.9747; 0.7798 0.5013 0.2922; 0.6973 0.7585 0.4524; 0.1973 0.7585 0.9524; 0.7091 0.7585 0.0459"}}, "notes_on_the_results": {"doubts": ["In r²SCAN+rVV10, PBEsol and the LDA the cell is polar, so its permittivity may be a frozen ferroelectric's, and far from that at room temperature."]}, "run_times": ["a search with the learned potential PET-MAD, 3 runs (20 to 40 atoms): 56 to 157 s each on 16 vCPUs (AMD EPYC, Intel Xeon).", "PBEsol relaxation in VASP, 3 runs (40 atoms): 265 to 546 s each on 32 vCPUs (AMD EPYC).", "PBEsol forces on displaced atoms in VASP, 7 runs (40 atoms): 1,289 to 2,703 s each on 32 vCPUs (AMD EPYC, Intel Xeon).", "r²SCAN+rVV10 relaxation in VASP (40 atoms): 874 s on 32 vCPUs (AMD EPYC).", "PBEsol permittivity and Born charges by perturbation theory in VASP, 2 runs (40 atoms): 1,880 to 1,979 s each on 32 vCPUs (AMD EPYC, Intel Xeon).", "r²SCAN+rVV10 forces on displaced atoms in VASP, 5 runs (40 atoms): 774 to 1,501 s each on 32 vCPUs (AMD EPYC, Intel Xeon).", "r²SCAN+rVV10 relaxation under constant forces in VASP, 2 runs (40 atoms): 1,283 to 1,636 s each on 32 vCPUs (AMD EPYC).", "r²SCAN+rVV10 levels on a fine mesh in VASP (40 atoms): 797 s on 32 vCPUs (Intel Xeon).", "PBEsol relaxation under constant forces in VASP, 2 runs (40 atoms): 404 to 417 s each on 32 vCPUs (AMD EPYC).", "PBEsol levels on a fine mesh in VASP, 2 runs (40 atoms): 797 to 1,003 s each on 32 vCPUs (AMD EPYC).", "LDA relaxation in VASP (40 atoms): 628 s on 32 vCPUs (AMD EPYC).", "LDA forces on displaced atoms in VASP, 3 runs (40 atoms): 251 to 1,030 s each on 32 vCPUs (AMD EPYC, Intel Xeon).", "LDA permittivity and Born charges by perturbation theory in VASP (40 atoms): 1,607 s on 32 vCPUs (AMD EPYC).", "LDA relaxation under constant forces in VASP, 2 runs (40 atoms): 210 to 326 s each on 32 vCPUs (AMD EPYC, Intel Xeon).", "LDA levels on a fine mesh in VASP (40 atoms): 990 s on 32 vCPUs (AMD EPYC).", "HSE06 single point in VASP, 3 runs (20 to 40 atoms): 371 to 1,245 s each on 32 vCPUs (AMD EPYC).", "dielectric-dependent hybrid single point in VASP (40 atoms): 1,369 s on 32 vCPUs (AMD EPYC).", "PBEsol relaxation in VASP, 4 runs (20 atoms): 111 to 316 s each on 16 vCPUs (AMD EPYC).", "PBEsol forces on displaced atoms in VASP, 4 runs (20 atoms): 459 to 1,289 s each on 16 vCPUs (AMD EPYC, Intel Xeon).", "r²SCAN+rVV10 relaxation in VASP, 3 runs (20 atoms): 293 to 1,237 s each on 16 vCPUs (AMD EPYC).", "PBEsol permittivity and Born charges by perturbation theory in VASP, 2 runs (20 atoms): 519 to 1,308 s each on 16 vCPUs (AMD EPYC).", "r²SCAN+rVV10 forces on displaced atoms in VASP, 5 runs (20 atoms): 593 to 840 s each on 16 vCPUs (AMD EPYC).", "LDA relaxation in VASP, 2 runs (20 atoms): 231 to 856 s each on 16 vCPUs (AMD EPYC).", "LDA forces on displaced atoms in VASP, 4 runs (20 atoms): 135 to 367 s each on 16 vCPUs (AMD EPYC).", "PBEsol levels on a fine mesh in VASP, 2 runs (20 atoms): 176 to 204 s each on 16 vCPUs (AMD EPYC)."]}